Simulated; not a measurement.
{"series": "CH2* → CH* + H* on IrAl(110)", "what_changes": "the layer that covers the face", "about": "These values are gathered from the members' own records, and the series may have further members that aren't given here. A pair of members is compared in the methods that have both. The methods disagree on it if two put it in opposite orders, each by more than any stated margin, and it's otherwise too close to tell if one is within that margin. Signs are counted likewise. A percentage is null where the mean size is within the margin. Agreement between methods doesn't show that they're right.", "quantities": [{"quantity": "the top above the reactants, in eV", "methods_and_checks": ["Plane-wave PAW DFT. rev-vdW-DF2 made the structures and vibrations, from starts that learned potentials proposed, and r²SCAN+rVV10, optB88-vdW and RPBE are single points on those structures. optB88-vdW is close kin to rev-vdW-DF2, so their agreement shows little. RPBE has no dispersion, so it binds large fragments too weakly, to the slab and to each other. A star marks what is adsorbed. Energies are electronic, with no zero-point energy unless they say so. PET-MAD ran with D3 dispersion. A covered cell keeps its whole layer, and no barrier to getting through that is counted. Against 15 barriers of small molecules on Ru, Rh, Ir and NiAl, derived from measurements (three are those of functionals that match molecular beams, one of them RPBE), the mean absolute error was 0.41 eV (46% of the mean size) in rev-vdW-DF2, 0.50 (55%) in r²SCAN+rVV10, 0.35 (39%) in optB88-vdW and 0.16 (18%) in RPBE. On average rev-vdW-DF2 put the 7 from the gas 0.56 eV (77%) too low, the 5 splittings on the surface 0.29 eV (31%) too low and the 3 recombinations 0.28 eV (22%) too high. In rev-vdW-DF2, 29 differences between them of over 0.2 eV (0.87 on average) were 58% off, and 86% had the right sign. So rev-vdW-DF2 missed our pass mark (0.2 eV and 25%, with differences under 50% off and 85% right in sign). RPBE met it. Trends between faces are barely tested. No measured case had a halogen, a precursor or a large ligand, or was on Mo or a silicide. That check is of clean faces. Among spectators only two values were checked, water's binding among O on Ru and CO's barrier to burning among O on Rh (with 0.44 of a layer, against the measured 0.5), and the mean absolute error was 0.18 eV (20% of the mean size) in rev-vdW-DF2, 0.33 (37%) in r²SCAN+rVV10, 0.18 (21%) in optB88-vdW and 0.27 (30%) in RPBE. These are too few for a pass."], "members": [{"member": "none", "rev-vdW-DF2": 0.59, "r²SCAN+rVV10": 0.63, "optB88-vdW": 0.59, "RPBE": 0.7}, {"member": "Al(CH3)*, 6 in the cell, or 5.9 a nm²", "note": "Its own record lists doubts. ", "rev-vdW-DF2": 0.75, "r²SCAN+rVV10": 0.68, "optB88-vdW": 0.77, "RPBE": 0.92}], "agreement": {"margin": 0.05, "all methods but RPBE": {"on_each_member's_sign": {"agree": 2, "disagree": 0}, "on_each_pair's_order": {"agree": 0, "disagree": 0, "too_close_to_tell": 1}}, "all methods": {"on_each_member's_sign": {"agree": 2, "disagree": 0}, "on_each_pair's_order": {"agree": 0, "disagree": 0, "too_close_to_tell": 1}}, "r²SCAN+rVV10 against rev-vdW-DF2": {"on_each_member's_sign": {"agree": 2, "disagree": 0}, "on_each_pair's_order": {"agree": 0, "disagree": 0, "too_close_to_tell": 1}, "mean_difference": -0.015, "mean_absolute_difference_as_percent_of_the_mean_size": 8.2, "mean_absolute_difference_in_changes_between_members_as_percent_of_their_mean_size": 68.7}, "optB88-vdW against rev-vdW-DF2": {"on_each_member's_sign": {"agree": 2, "disagree": 0}, "on_each_pair's_order": {"agree": 1, "disagree": 0}, "mean_difference": 0.01, "mean_absolute_difference_as_percent_of_the_mean_size": 1.5, "mean_absolute_difference_in_changes_between_members_as_percent_of_their_mean_size": 12.5}, "RPBE against rev-vdW-DF2": {"on_each_member's_sign": {"agree": 2, "disagree": 0}, "on_each_pair's_order": {"agree": 1, "disagree": 0}, "mean_difference": 0.14, "mean_absolute_difference_as_percent_of_the_mean_size": 20.9, "mean_absolute_difference_in_changes_between_members_as_percent_of_their_mean_size": 37.5}}}]}